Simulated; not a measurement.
{"formula": "RbPaBi2", "space_group": "R-3m", "property": "refractive index and optical absorption", "method": {"name": "r²SCAN+rVV10 by independent particles, moved to HSE06's gap, without excitons, local fields, phonons or spin–orbit coupling", "program": "dft", "known_error": "In our tests on 54 crystals with direct gaps over 1.2 eV, it missed the refractive index measured below the gap by 3% on average, while Abbe numbers were about a quarter too high, and absorption near the edge was often only half the measured."}, "notes": ["If p, d or f levels of Pa and Bi form a band edge, spin–orbit coupling mixes them, which can brighten a weak or forbidden transition, though not one that parity forbids. r²SCAN+rVV10 misplaces the f levels of Pa, so the transitions from or to them are unreliable.", "The onsets share the error of HSE06's gap. In our three tests on gaps that end in an empty f level, HSE06 without spin–orbit coupling lay 0 to 1.1 eV above the measured optical gap.", "The remaining notes are on the crystal's structure and ground state.", "Few compounds of Pa have been made, so a missing competing phase is likelier than usual.", "The ground state's two gaps alone don't show whether spin–orbit coupling has inverted the bands.", "Without spin–orbit coupling, the gap in r²SCAN+rVV10 of a compound of Pb, Bi or Po can be far wider than the real one, as it is in PbTe and Bi₂Te₃.", "With spin–orbit coupling a gap in r²SCAN+rVV10 is usually too narrow, unless the bands are inverted, so it needn't be nearer the real one than the gap without."], "caution": "Some of these results are doubtful; see the notes after them.", "structure": {"cell": {"a": 4.614, "c": 25.447}, "sites": [["Rb", "3a", 0, 0, 0], ["Pa", "3b", 0, 0, 0.5], ["Bi", "6c", 0, 0, 0.2309]], "relaxed_in": "r²SCAN+rVV10", "starting_structure": "a calculated one from the Alexandria database"}, "values": {"refractive_index_at_long_wavelengths": 3.4, "electronic_permittivity": 11.5, "refractive_index_at_589_nm": 3.56, "refractive_index_at_589_nm_by_polarisation": {"across c": 3.72, "along c": 3.28}, "birefringence_at_long_wavelengths": 0.907, "birefringence_at_589_nm": 0.443, "abbe_number": null, "onset_of_direct_absorption_at_1_per_μm_eV": 1.55, "onset_above_band_gap_eV": 0.32, "onset_of_direct_absorption_at_10_per_μm_eV": 1.68, "direct_absorption_at_589_nm_per_μm": 25, "efficiency_of_an_ideal_solar_cell_0.5_μm_thick_by_direct_absorption_percent": 23.3}, "ground_state": {"method": "r²SCAN+rVV10", "program": "dft", "energy_above_hull_meV_per_atom": 3, "magnetic_order": "none"}, "notes_on_the_results": {"notes": ["Every transition is moved up by 0.62 eV, which makes the least direct gap 1.54 eV, as in HSE06. The band gap in HSE06 is 1.23 eV, and without phonons nothing is absorbed between the two.", "The transition across r²SCAN+rVV10's least direct gap, at Γ, is forbidden or nearly so: its Kane energy 2|p|²/m is under 0.01 eV. The first transition at that point whose mean Kane energy is 1 eV or more lies 1.21 eV higher.", "The polarisations' onsets lie close together: their spread, from where one reaches 1 per μm to where all do, is 0.01 eV.", "Up to 9 eV, the mean ε₂, smoothed by 0.1 eV, has 5 peaks, of which the lowest in energy and the most prominent are 16 at 1.8 eV, 19 at 2.6 eV, 8.4 at 4.1 eV and 9.5 at 5.1 eV.", "Light of 589 nm lies above the direct gap, so the index there is the real part of a complex one, which we haven't tested and which can change fast with the wavelength. The mean index doesn't rise from 656 nm to 486, where it is 3.59 and 3.57, so it has no Abbe number.", "Sunlight (AM1.5G) offers 38.4 mA/cm² above the band gap of 1.23 eV, of which a film 500 nm thick on a mirror, with no reflection at its front, absorbs 27.2 by direct transitions. With only the radiative loss of a perfect absorber with that gap, a film's efficiency would be 23.3%. With so indirect a gap a real film also absorbs with a phonon's help, as silicon does, and could be far more efficient.", "Spin–orbit coupling, which is left out, narrows the least direct gap by 0.38 eV, and may move the onsets by as much. A solar cell's efficiency could be far from this one."]}, "run_times": {"this_property": ["HSE06 single point with band energies, 2 runs (4 atoms, 108 k-points): 32 s (bands at 1 k-point) and 42 s (bands at 6 k-points) on 16 vCPUs (Intel Xeon).", "r²SCAN+rVV10 single point with independent-particle optics (4 atoms, 256 k-points, 65 bands, k·p interpolation between the k-points): 41 s on 4 vCPUs (Intel Xeon).", "r²SCAN+rVV10 single point with independent-particle optics (4 atoms, 256 k-points, 1 k-point for the optics, 20 empty bands): 31 s on 4 vCPUs (Intel Xeon).", "Together these used 25 vCPU-minutes."]}}